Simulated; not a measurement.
{"formula": "Tl2Mn(H2P2O7)2·2H2O", "space_group": "P-1", "property": "phonon spectrum", "method": {"name": "harmonic phonons by finite displacements in r²SCAN+U", "program": "The DFT code for the forces and phonopy 4.13 for the interpolation, with our own scripts for the force constants and sums", "known_error": "In our tests of r²SCAN on magnetic insulators, mostly with a U, the highest optical frequency at Γ, without any longitudinal shift, was typically 1% from the measured one and at worst 35% (17 crystals), and the entropy, which lacks the spins' part, up to 22% too low (4)."}, "notes": ["The force constants are from frozen waves at 8 distinct wavevectors, on a superlattice that is at least 13 Å across.", "The LO–TO splitting is from Born charges and ε∞ found by perturbation theory with PBEsol+U, on the crystal as relaxed in PBEsol+U, with a U of 3.9 eV on Mn, so the longitudinal modes and the highest frequency are less sure than the rest.", "The optical frequencies at Γ are without the shift of the longitudinal modes.", "The sums over the modes are given whether or not the crystal survives to each temperature, and leave out anharmonicity, thermal expansion and the spins' part.", "An instability between the calculated wavevectors could be missed, as could a weak one to a uniform strain.", "The Debye temperature is that of a Debye spectrum with the same mean frequency, and can lie far from the usual one, which rests on the sound waves.", "The dispersion's lines are in the reciprocal axes of the conventional cell, and run from Γ up to the wave that doubles the primitive cell. A point with * is interpolated, which is least sure for the lowest branches, and can make a real mode imaginary. At ζ = 0 the longitudinal modes have their shift for that direction. Only the lowest and the highest modes are listed, and … stands for the rest.", "Wavevectors q are in the reciprocal axes of the conventional cell.", "The vibrations are calculated without spin–orbit coupling, which can shift them with such heavy atoms.", "The remaining notes are on the crystal's structure and ground state.", "In our tests on oxides of divalent Mn or Ni, the gap in r²SCAN with a U was mostly too narrow, by up to 1.8 eV.", "With spin–orbit coupling a gap in r²SCAN+U is usually too narrow, so it needn't be nearer the real one than the gap without.", "r²SCAN+U can choose the wrong magnetic order, or give one to a crystal that really has none."], "caution": "The crystal's structure or ground state is in some doubt; see the notes after the results.", "values": {"has_imaginary_modes": false, "highest_frequency_cm-1": 3447, "optical_frequencies_at_gamma_cm-1": [29, 36, 38, 45, 47, 54, 55, 77, 82, 83, 91, 105, 113, 124, 136, 136, 140, 144, 153, 165, 169, 194, 205, 215, 228, 235, 248, 257, 296, 305, 309, 323, 338, 345, 375, 380, 405, 407, 450, 451, 467, 470, 498, 503, 522, 527, 545, 559, 575, 577, 669, 669, 718, 718, 780, 791, 804, 810, 894, 898, 910, 917, 942, 957, 964, 964, 979, 989, 1063, 1070, 1089, 1095, 1153, 1158, 1174, 1189, 1288, 1292, 1353, 1354, 1664, 1666, 2531, 2588, 2604, 2623, 3370, 3371, 3409, 3410], "highest_longitudinal_frequency_at_gamma_cm-1": 3447, "frequencies_at_zone_boundary_cm-1": {"q = (0, 0, 1/2)": [18, 19, 28, 39, 40, 45, 45, 55, 62, 72, 85, 86, 90, 93, 109, 112, 118, 125, 133, 138, 140, 166, 167, 179, 188, 204, 224, 226, 245, 252, 255, 299, 305, 310, 322, 323, 346, 381, 382, 407, 408, 450, 453, 465, 481, 497, 500, 526, 528, 543, 557, 576, 578, 668, 673, 717, 728, 780, 790, 808, 808, 891, 904, 907, 917, 948, 956, 963, 967, 981, 984, 1066, 1074, 1094, 1099, 1154, 1158, 1191, 1212, 1288, 1303, 1354, 1356, 1666, 1666, 2529, 2602, 2629, 2639, 3372, 3387, 3407, 3422], "q = (1/2, 0, 0)": [24, 28, 29, 32, 35, 46, 48, 57, 77, 78, 80, 86, 95, 101, 105, 112, 125, 137, 142, 146, 148, 154, 168, 175, 198, 211, 215, 232, 237, 244, 270, 294, 302, 309, 311, 337, 346, 363, 365, 427, 432, 442, 455, 470, 488, 500, 502, 528, 532, 550, 558, 570, 579, 668, 670, 716, 720, 785, 795, 804, 810, 890, 911, 912, 941, 957, 961, 974, 974, 987, 1017, 1042, 1073, 1093, 1110, 1152, 1157, 1180, 1181, 1288, 1294, 1352, 1356, 1665, 1667, 2534, 2566, 2655, 2675, 3370, 3375, 3410, 3411], "q = (1/2, 0, 1/2)": [26, 27, 33, 36, 36, 49, 59, 71, 74, 78, 78, 86, 92, 96, 103, 114, 120, 133, 135, 145, 157, 164, 177, 182, 195, 209, 215, 222, 238, 264, 272, 300, 301, 304, 307, 320, 343, 358, 369, 424, 435, 442, 454, 475, 484, 498, 504, 527, 533, 544, 555, 570, 580, 667, 675, 717, 719, 782, 794, 808, 809, 888, 909, 917, 936, 955, 959, 967, 969, 987, 998, 1045, 1075, 1097, 1113, 1152, 1165, 1177, 1199, 1288, 1292, 1354, 1355, 1665, 1666, 2531, 2576, 2629, 2700, 3370, 3378, 3412, 3414], "q = (0, 1/2, 1/2)": [26, 32, 32, 36, 41, 45, 54, 59, 64, 67, 81, 90, 92, 100, 104, 108, 115, 128, 135, 148, 150, 169, 179, 181, 196, 205, 218, 226, 233, 251, 256, 293, 303, 308, 317, 329, 351, 377, 381, 405, 406, 451, 453, 465, 473, 498, 500, 524, 533, 548, 554, 575, 577, 671, 672, 715, 727, 778, 792, 806, 808, 894, 896, 908, 919, 943, 961, 962, 968, 980, 987, 1060, 1071, 1096, 1113, 1148, 1160, 1185, 1217, 1290, 1295, 1354, 1367, 1665, 1667, 2529, 2598, 2619, 2623, 3371, 3384, 3410, 3423], "q = (0, 1/2, 0)": [26, 28, 29, 33, 36, 46, 46, 55, 58, 62, 80, 82, 89, 99, 102, 110, 116, 134, 139, 150, 155, 162, 169, 172, 188, 212, 223, 224, 234, 241, 260, 294, 304, 315, 324, 326, 356, 371, 385, 404, 405, 452, 452, 467, 472, 499, 502, 527, 534, 550, 556, 575, 577, 670, 672, 717, 722, 779, 792, 806, 809, 887, 906, 906, 920, 943, 959, 963, 971, 982, 988, 1064, 1089, 1092, 1103, 1158, 1177, 1184, 1196, 1288, 1291, 1354, 1362, 1665, 1666, 2532, 2593, 2600, 2634, 3370, 3373, 3411, 3426], "q = (1/2, 1/2, 0)": [28, 31, 36, 37, 37, 46, 47, 62, 70, 82, 85, 90, 93, 94, 100, 118, 129, 139, 139, 151, 156, 161, 173, 175, 196, 210, 217, 221, 232, 251, 273, 294, 302, 311, 313, 334, 341, 366, 366, 426, 428, 441, 456, 470, 483, 497, 507, 525, 535, 547, 557, 565, 578, 668, 671, 718, 721, 781, 794, 806, 807, 885, 907, 920, 937, 962, 962, 968, 971, 987, 993, 1045, 1080, 1104, 1114, 1160, 1166, 1176, 1179, 1288, 1293, 1355, 1359, 1665, 1667, 2536, 2565, 2624, 2691, 3370, 3373, 3412, 3420], "q = (1/2, 1/2, 1/2)": [28, 33, 36, 38, 41, 44, 58, 61, 69, 78, 82, 87, 91, 97, 103, 110, 123, 135, 144, 154, 155, 176, 180, 181, 201, 202, 216, 224, 234, 262, 274, 294, 300, 310, 314, 321, 335, 365, 366, 426, 429, 441, 458, 472, 485, 498, 498, 523, 534, 546, 556, 566, 577, 671, 672, 715, 724, 781, 794, 805, 808, 886, 913, 914, 932, 955, 959, 963, 973, 987, 992, 1039, 1084, 1089, 1127, 1155, 1157, 1183, 1196, 1288, 1292, 1356, 1360, 1666, 1666, 2530, 2571, 2656, 2661, 3370, 3378, 3412, 3420]}, "dispersion_cm-1": {"(ζ, 0, 0)": {"ζ = 0": [0, 0, 0, 29, 36, 40, 45, 47, 54, 63, 79, 83, 83, 91, 105, 113, 125, "…", 2694, 3370, 3379, 3409, 3412], "ζ = 1/4*": [15, 17, 28, 30, 36, 46, 48, 51, 68, 70, 80, 85, 90, 98, 104, "…", 2685, 3370, 3377, 3410, 3411], "ζ = 1/2": [24, 28, 29, 32, 35, 46, 48, 57, 77, 78, 80, 86, 95, 101, 105, "…", 2675, 3370, 3375, 3410, 3411]}, "(0, ζ, 0)": {"ζ = 0": [0, 0, 0, 29, 36, 40, 45, 49, 54, 61, 77, 83, 83, 91, 105, 113, 124, "…", 2623, 3370, 3372, 3409, 3430], "ζ = 1/4*": [16, 17, 27, 31, 37, 43, 45, 51, 57, 61, 82, 82, 88, 96, 98, "…", 2630, 3370, 3373, 3410, 3428], "ζ = 1/2": [27, 28, 29, 33, 36, 46, 46, 55, 58, 62, 80, 82, 89, 99, 102, "…", 2634, 3370, 3373, 3411, 3426]}, "(0, 0, ζ)": {"ζ = 0": [0, 0, 0, 29, 36, 38, 45, 50, 54, 60, 77, 83, 86, 91, 105, 113, 125, "…", 2657, 3370, 3388, 3409, 3425], "ζ = 1/4*": [14, 15, 29, 34, 37, 41, 45, 54, 57, 65, 76, 85, 90, 95, 101, "…", 2648, 3371, 3388, 3408, 3423], "ζ = 1/2": [18, 19, 29, 39, 40, 45, 45, 55, 62, 72, 85, 86, 90, 93, 109, "…", 2639, 3372, 3387, 3407, 3422]}}, "density_of_states": {"bin_width_cm-1": 200, "percent_of_modes": [27, 15, 15, 6, 13, 8, 5, 0, 2, 0, 0, 0, 2, 2, 0, 0, 2, 2]}, "mean_frequency_cm-1": 758, "mean_frequency_by_element_cm-1": {"Tl": 39, "Mn": 187, "H": 1617, "P": 628, "O": 488}, "debye_temperature_of_the_mean_frequency_K": 1455, "widest_gap_cm-1": 861, "branch_groups": [{"branches": 31, "range_cm-1": [0, 276], "kinetic_energy_percent": {"O": 59, "Tl": 19, "P": 11}}, {"branches": 8, "range_cm-1": [293, 385], "kinetic_energy_percent": {"O": 86}}, {"branches": 2, "range_cm-1": [404, 435], "kinetic_energy_percent": {"O": 90}}, {"branches": 12, "range_cm-1": [441, 583], "kinetic_energy_percent": {"O": 75, "P": 21}}, {"branches": 2, "range_cm-1": [667, 675], "kinetic_energy_percent": {"H": 92}}, {"branches": 2, "range_cm-1": [714, 728], "kinetic_energy_percent": {"O": 48, "P": 40, "H": 12}}, {"branches": 2, "range_cm-1": [778, 796], "kinetic_energy_percent": {"H": 85, "O": 13}}, {"branches": 2, "range_cm-1": [804, 812], "kinetic_energy_percent": {"H": 94}}, {"branches": 10, "range_cm-1": [884, 1021], "kinetic_energy_percent": {"O": 49, "H": 39, "P": 13}}, {"branches": 4, "range_cm-1": [1039, 1127], "kinetic_energy_percent": {"O": 64, "P": 34}}, {"branches": 4, "range_cm-1": [1148, 1220], "kinetic_energy_percent": {"O": 54, "P": 42}}, {"branches": 2, "range_cm-1": [1287, 1303], "kinetic_energy_percent": {"H": 91}}, {"branches": 2, "range_cm-1": [1352, 1367], "kinetic_energy_percent": {"H": 90}}, {"branches": 2, "range_cm-1": [1664, 1667], "kinetic_energy_percent": {"H": 94}}, {"branches": 1, "range_cm-1": [2528, 2536], "kinetic_energy_percent": {"H": 92}}, {"branches": 3, "range_cm-1": [2565, 2715], "kinetic_energy_percent": {"H": 92}}, {"branches": 2, "range_cm-1": [3368, 3396], "kinetic_energy_percent": {"H": 96}}, {"branches": 2, "range_cm-1": [3406, 3447], "kinetic_energy_percent": {"H": 92}}], "zero_point_energy_meV_per_atom": 141.1, "vibrational_free_energy_meV_per_atom": {"50 K": 140, "100 K": 138, "200 K": 128, "298 K": 112, "600 K": 37, "1000 K": -107}, "vibrational_entropy_J_per_K_mol_atoms": {"50 K": 3.0, "100 K": 6.7, "200 K": 12.8, "298 K": 17.7, "600 K": 29.3, "1000 K": 39.7}, "isochoric_heat_capacity_J_per_K_mol_atoms": {"50 K": 3.9, "100 K": 6.9, "200 K": 10.9, "298 K": 13.9, "600 K": 19.0, "1000 K": 21.7}, "isochoric_specific_heat_at_298_K_J_per_g_K": 0.505, "mean_on_site_force_constant_N_per_m": {"Tl": 25, "Mn": 148, "H": 215, "P": 1029, "O": 405}, "rms_displacement_along_one_axis_at_298_K_Å": {"Tl": 0.186, "Mn": 0.128, "H": 0.185, "P": 0.124, "O": 0.155}, "rms_displacement_along_one_axis_at_0_K_Å": {"Tl": 0.049, "Mn": 0.049, "H": 0.132, "P": 0.048, "O": 0.07}, "rms_displacement_by_axis_at_298_K_Å": {"Tl": {"a": 0.187, "b": 0.19, "c": 0.175}, "Mn": {"a": 0.124, "b": 0.129, "c": 0.122}, "H": {"a": 0.189, "b": 0.189, "c": 0.177}, "P": {"a": 0.11, "b": 0.137, "c": 0.118}, "O": {"a": 0.146, "b": 0.167, "c": 0.142}}}, "structure": {"cell": {"a": 6.931, "b": 7.542, "c": 7.749, "alpha": 80.22, "beta": 72.51, "gamma": 84.37}, "sites": [["Tl", "2i", 0.3914, 0.7667, 0.2017], ["Mn", "1a", 0, 0, 0], ["H", "2i", 0.1104, 0.3254, 0.7804], ["H", "2i", 0.1249, 0.1936, 0.6383], ["H", "2i", 0.2376, 0.4542, 0.034], ["H", "2i", 0.4433, 0.2376, 0.4175], ["P", "2i", 0.1697, 0.2292, 0.2579], ["P", "2i", 0.2489, 0.6884, 0.7466], ["O", "2i", 0.0527, 0.2183, 0.7626], ["O", "2i", 0.0695, 0.7377, 0.6504], ["O", "2i", 0.2016, 0.1063, 0.1163], ["O", "2i", 0.2256, 0.4958, 0.8409], ["O", "2i", 0.2538, 0.1624, 0.4156], ["O", "2i", 0.2465, 0.8245, 0.8682], ["O", "2i", 0.2539, 0.4181, 0.1631], ["O", "2i", 0.4344, 0.7036, 0.5722]], "relaxed_in": "r²SCAN+U (U = 1.7 eV on Mn)", "starting_structure": "a calculated one from the Materials Project"}, "ground_state": {"method": "r²SCAN+U", "program": "dft", "energy_above_hull_meV_per_atom": 0, "magnetic_order": "ferromagnetic", "kind_of_order_is_decided_in_this_method": false}, "notes_on_the_results": {"notes": ["The zone's boundary is listed only where a wave doubles the cell. The softest mode there has 72% of its kinetic energy on Tl and 16% on O, and moves the atoms mostly along b. Tl moves furthest.", "The forces are those of its calculated ferromagnetic order at 0 K.", "The remaining notes are on the crystal's structure and ground state.", "The magnetic order is undecided, since the lowest states are too close to rank with confidence."]}, "run_times": {"this_property": ["r²SCAN+U single point, 438 runs (spin-polarised): from 9 s (31 atoms, 32 k-points) to 53 s (62 atoms, 16 k-points) on 16 vCPUs (AMD EPYC), summing to 3.5 h.", "PBEsol+U single point (31 atoms, 36 k-points, spin-polarised): 12 s on 16 vCPUs (AMD EPYC).", "PBEsol+U relaxation, 2 runs (31 atoms, spin-polarised): 31 s (120 k-points, 2 steps) and 42 s (36 k-points, 14 steps) on 16 vCPUs (AMD EPYC).", "PBEsol+U single point with band energies, 4 runs (31 atoms, 120 k-points, spin-polarised): from 27 s (bands at 15 k-points) to 46 s (bands at 107 k-points) on 16 vCPUs (AMD EPYC), summing to 2.5 min.", "PBEsol+U DFPT permittivity and Born charges with their ground state (31 atoms, 36 k-points, further k-points of its own for the field's response, spin-polarised): 61 s on 16 vCPUs (AMD EPYC).", "phonopy, phonon spectrum and thermal properties from given force constants (31 atoms): 17 s on 4 vCPUs (AMD EPYC).", "phonopy, phonon density of states from given force constants (31 atoms): 7 s on 4 vCPUs (AMD EPYC).", "phonopy, phonon dispersion from given force constants (31 atoms): 2 s on 4 vCPUs (AMD EPYC).", "Together these used 57 vCPU-hours."]}}